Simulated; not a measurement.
{"formula": "Hf2Co6B", "space_group": "P4/mmm", "property": "magnetocrystalline anisotropy and orbital moments", "method": {"name": "r²SCAN with spin–orbit coupling, in the projected form, by second variation, summed by tetrahedra, without the spins' canting", "program": "dft", "known_error": "On 20 ferromagnetic metals in our tests, given their measured structures and orders, it had the measured easy direction for 16 and the anisotropy constant within a factor of two for 10, but another order can reverse its sign. r²SCAN has no unique form for spins that can tilt. On 60 random magnets with small cells, in the DFT code but with smearing, older PAW data and coarser k-meshes, the spin–orbit part in its multicollinear form, which we trust less, differed from the projected form's by a median of 21%, and had the other sign for 6."}, "notes": ["With so heavy an element, second variation can be a third off a self-consistent result.", "The anisotropy is for 0 K, and includes the dipolar energy. We haven't tested the orbital moments against measurements.", "An element's sites are numbered as they come in the structure.", "The remaining notes are on the crystal's structure and ground state.", "r²SCAN puts the magnetic metals Cr, Fe and Co too low in energy beside many of their compounds, so one that has been made can seem unstable, most of all where that element is among its competing phases.", "r²SCAN can give a metal moments that are too large, or that the real one lacks, and can choose the wrong order."], "caution": "The crystal's structure or ground state is in some doubt; see the notes after the results.", "values": {"anisotropy_constant_MJ_per_m3": -0.36, "anisotropy_energy_meV_per_magnetic_atom": -0.06, "easy_plane_at_right_angles_to": "c", "direction_is_clear_of_the_k_point_error": true, "field_that_turns_it_out_of_the_plane_T": 2.8, "spin_magnetisation_T": 0.33, "orbital_moments_μB": {"spins along c": {"Hf": -0.015, "Co1": 0.027, "Co2": 0.008, "Co3": 0.052, "B": 0.003}, "spins along a": {"Hf": -0.013, "Co1": 0.041, "Co2": 0.006, "Co3": 0.032, "B": 0.0}}}, "structure": {"cell": {"a": 3.813, "c": 7.298}, "sites": [["Hf", "2g", 0, 0, 0.259], ["Co", "2e", 0, 0.5, 0.5], ["Co", "2f", 0, 0.5, 0], ["Co", "2h", 0.5, 0.5, 0.2667], ["B", "1c", 0.5, 0.5, 0]], "relaxed_in": "r²SCAN", "starting_structure": "a guess, made by putting other elements into another crystal's structure, and relaxing or resizing it with learned potentials"}, "ground_state": {"method": "r²SCAN", "program": "dft", "energy_above_hull_meV_per_atom": 117, "magnetic_order": "ferromagnetic"}, "notes_on_the_results": {"notes": ["Spin–orbit coupling is added to the collinear state by second variation. In r²SCAN the spin moments within atomic spheres are Hf −0.19, Co1 0.89, Co2 0.35, Co3 0.90, B −0.05 μB. The magnetic atoms are taken to be those of Co1 and Co3.", "The spins lie in the plane at right angles to c. Along c they cost 0.060 meV per magnetic atom more, so K = −0.364 MJ/m³, to within about 0.063 from the k-points and how they are summed.", "In meV per magnetic atom, the energy along a less that along c is made of −0.050 from spin–orbit coupling in second variation with smearing, −0.011 from removing the smearing and +0.000 from the dipolar fields between the atoms (without a sample's shape). Half the change in each element's spin–orbit energy is Hf −0.017, Co −0.021, B +0.000. That splits what two elements cause together equally between them, and would add up to the first part if second order were exact.", "Orbital moments are means over a site's atoms, projected on orthogonalised (Löwdin) atomic orbitals, in second variation, and positive where parallel to the atom's spin.", "As a magnet it has no easy axis, and so no magnetic hardness.", "The dipolar part is summed over the spin density of the run without spin–orbit coupling. It leaves out each atom's field on itself, taking an atom to be all the points that lie nearest to it. With touching spheres as the atoms, it would be +0.001 meV per magnetic atom, in place of +0.000.", "In its projected form, r²SCAN sees the spin density only along the direction that is being tested, so a tilt of the spins away from that direction has no exchange field. Symmetry lets the spins cant when they lie along some of these directions. The projected form leaves out the energy of that canting, which can exceed the whole anisotropy, and reverse its sign.", "The finest k-mesh has 3,456 points. The directions' energies are summed on it by tetrahedra, which have no smearing but converge more slowly with the k-mesh. The density, the spin and orbital moments and the elements' shares have a Gaussian smearing of 0.1 eV. The PAW data and the cutoff, of 561 eV, are the defaults of the DFT code.", "The remaining notes are on the crystal's structure and ground state.", "Another structure of this formula, one from OQMD in space group Fm-3m, lies 63 meV per atom below the crystal."]}, "run_times": {"this_property": ["r²SCAN single point (9 atoms, 432 k-points, spin-polarised): 50 s on 4 vCPUs (Intel Xeon).", "NumPy and SciPy, dipolar sum over the spin density: 10 s on 4 vCPUs (Intel Xeon).", "r²SCAN single point with force-theorem magnetic anisotropy, continued from the converged state (9 atoms, 432 k-points, 3,456-point k-mesh for the non-self-consistent bands, spin-polarised): 8.2 min on 4 vCPUs (Intel Xeon).", "Together these used 37 vCPU-minutes."]}}